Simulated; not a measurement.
{"formula": "Sr3IrO6", "space_group": "P1", "property": "spontaneous polarisation and its reversal", "method": {"name": "r²SCAN, by the Berry phase along a path from a relaxed non-polar structure, at 0 K", "program": "The DFT code, with our own scripts for that structure, the path, the branch and the barrier", "known_error": "In our tests on 22 ferroelectric phases, the polarisation at 0 K was typically 28% from the one measured at finite temperature and usually too high, by half or more in all five with barriers under 5 meV per atom. At worst it was 6.6 times the measured one in SrBi₂Ta₂O₉ and 3.5 times in Sn₂P₂S₆, or 1.9 and 2.3 times other published values, which we took up only after seeing those misses. No measurement tests the barrier or the field."}, "notes": ["The polarisation is the change from the reference, a non-polar structure halfway to the reversed crystal, on the one branch that the Berry phase follows over 11 points of a path from there to the crystal, which are interpolated and not relaxed. It is the charge that this route carries, and one that moves other atoms, or turns whole molecules, can give another size or the opposite sign.", "The components add as vectors along the cell's oblique axes, and so aren't projections.", "The reference was relaxed with its symmetry held, and is given with its own axes, origin and order of sites.", "The ideal field comes from the path's steepest slope of the energy against the polarisation, with the whole crystal turning over at once. Real crystals switch at far lower fields, by moving the walls between domains, if they don't break down first.", "References were sought only in the cell of the crystal's magnetic order. An antipolar order that needs a larger cell wasn't tried, and could lie far lower, even below the crystal.", "The values leave out spin–orbit coupling.", "The remaining notes are on the crystal's structure and ground state.", "With spin–orbit coupling a gap in r²SCAN is usually too narrow, so it needn't be nearer the real one than the gap without.", "The magnetic orders were compared without spin–orbit coupling, which is strong on Ir, and can change which is lowest.", "r²SCAN can choose the wrong magnetic order, or give one to a crystal that really has none."], "caution": "Some of these results are doubtful; see the notes after them.", "values": {"spontaneous_polarisation_μC_per_cm2": 8.0, "switching_barrier_upper_bound_meV_per_atom": 13.1, "polar_well_depth_upper_bound_meV_per_atom": 2.1, "ideal_switching_field_upper_bound_MV_per_cm": 85.9, "its_components_along_the_axes_μC_per_cm2": {"a": -9.1, "b": 4.3, "c": -0.1}, "quanta_between_branches_μC_per_cm2": {"a": 18.9, "b": 19.0, "c": 19.0}, "shifts_along_the_polarisation_Å": {"Sr1": 0.68, "Sr2": -0.12, "Sr3": -0.17, "Sr4": -0.34, "Sr5": 0.11, "Sr6": 0.11, "Sr7": -0.1, "Sr8": 0.56, "Sr9": 0.37, "Sr10": -0.46, "Sr11": 0.1, "Sr12": 0.21, "Sr13": 0.05, "Sr14": 0.01, "Sr15": -0.08, "Sr16": 0.06, "Sr17": 0.32, "Sr18": 0.18, "Ir1": 0.07, "Ir2": 0.0, "Ir3": 0.04, "Ir4": 0.07, "Ir5": -0.1, "Ir6": 0.05, "O1": 0.04, "O2": -0.33, "O3": 0.19, "O4": 0.06, "O5": 0.23, "O6": 0.19, "O7": -0.13, "O8": -0.2, "O9": 0.05, "O10": -0.01, "O11": 0.29, "O12": -0.22, "O13": 0.05, "O14": 0.22, "O15": -0.27, "O16": 0.26, "O17": 0.1, "O18": 0.08, "O19": -0.22, "O20": -0.01, "O21": 0.33, "O22": 0.11, "O23": -0.96, "O24": 0.09, "O25": -0.3, "O26": 1.02, "O27": -0.11, "O28": -0.32, "O29": -0.44, "O30": 0.24, "O31": -0.03, "O32": -0.2, "O33": 0.28, "O34": -0.14, "O35": 0.08, "O36": -0.02}, "reference_band_gap_eV": 0.67, "reference_energy_above_the_crystal_meV_per_atom": 2.1, "reference_structure": {"space_group": "P-1", "cell": {"a": 10.114, "b": 10.121, "c": 10.245, "alpha": 99.12, "beta": 101.58, "gamma": 119.5}, "sites": [["Sr", "2i", 0.0412, 0.6888, 0.1392], ["Sr", "2i", 0.0828, 0.0592, 0.3589], ["Sr", "2i", 0.1182, 0.385, 0.254], ["Sr", "2i", 0.2009, 0.5539, 0.6331], ["Sr", "2i", 0.2938, 0.2918, 0.7039], ["Sr", "2i", 0.3171, 0.9797, 0.8464], ["Sr", "2i", 0.3598, 0.3723, 0.0698], ["Sr", "2i", 0.3764, 0.0794, 0.2166], ["Sr", "2i", 0.4522, 0.8085, 0.4005], ["Ir", "1a", 0, 0, 0], ["Ir", "1h", 0.5, 0.5, 0.5], ["Ir", "2i", 0.1719, 0.8271, 0.4982], ["Ir", "2i", 0.324, 0.6652, 0.9952], ["O", "2i", 0.0298, 0.2455, 0.6335], ["O", "2i", 0.077, 0.7208, 0.6228], ["O", "2i", 0.0982, 0.1299, 0.8831], ["O", "2i", 0.1201, 0.9014, 0.9837], ["O", "2i", 0.1262, 0.6073, 0.8665], ["O", "2i", 0.1648, 0.6427, 0.3981], ["O", "2i", 0.1755, 0.1663, 0.1672], ["O", "2i", 0.1806, 0.0148, 0.5988], ["O", "2i", 0.1998, 0.4956, 0.0692], ["O", "2i", 0.2708, 0.9501, 0.3801], ["O", "2i", 0.2727, 0.3561, 0.4784], ["O", "2i", 0.3332, 0.8119, 0.1432], ["O", "2i", 0.3357, 0.5137, 0.8619], ["O", "2i", 0.3832, 0.9064, 0.6226], ["O", "2i", 0.4379, 0.5442, 0.3269], ["O", "2i", 0.4436, 0.8295, 0.915], ["O", "2i", 0.4696, 0.2849, 0.889], ["O", "2i", 0.485, 0.6688, 0.5965]]}}, "structure": {"cell": {"a": 10.078, "b": 10.119, "c": 10.12, "alpha": 80.69, "beta": 71.33, "gamma": 60.66}, "sites": [["Sr", "1a", 0, 0, 0], ["Sr", "1a", 0.0034, 0.911, 0.3414], ["Sr", "1a", 0.0477, 0.3096, 0.0337], ["Sr", "1a", 0.1101, 0.6331, 0.8205], ["Sr", "1a", 0.1849, 0.9523, 0.6004], ["Sr", "1a", 0.3081, 0.2369, 0.3288], ["Sr", "1a", 0.3253, 0.574, 0.4484], ["Sr", "1a", 0.3328, 0.653, 0.0712], ["Sr", "1a", 0.4062, 0.968, 0.8441], ["Sr", "1a", 0.4421, 0.3072, 0.9481], ["Sr", "1a", 0.5463, 0.2241, 0.5733], ["Sr", "1a", 0.5924, 0.8779, 0.4676], ["Sr", "1a", 0.6305, 0.6246, 0.259], ["Sr", "1a", 0.7015, 0.9214, 0.0402], ["Sr", "1a", 0.7244, 0.5967, 0.9003], ["Sr", "1a", 0.8156, 0.2536, 0.7742], ["Sr", "1a", 0.8948, 0.2926, 0.4053], ["Sr", "1a", 0.9274, 0.594, 0.5539], ["Ir", "1a", 0.1738, 0.2685, 0.6873], ["Ir", "1a", 0.3433, 0.9436, 0.1862], ["Ir", "1a", 0.5016, 0.6077, 0.6971], ["Ir", "1a", 0.6627, 0.275, 0.2046], ["Ir", "1a", 0.8504, 0.9305, 0.6827], ["Ir", "1a", 1.0018, 0.6025, 0.1949], ["O", "1a", 0.0536, 0.2716, 0.5719], ["O", "1a", 0.0644, 0.7758, 0.5808], ["O", "1a", 0.0631, 0.3918, 0.2417], ["O", "1a", 0.0913, 0.1484, 0.8241], ["O", "1a", 0.1087, 0.6181, 0.3145], ["O", "1a", 0.1754, 0.0616, 0.3373], ["O", "1a", 0.1885, 0.532, 0.0344], ["O", "1a", 0.2111, 0.9555, 0.0806], ["O", "1a", 0.2527, 0.3811, 0.5449], ["O", "1a", 0.2903, 0.2607, 0.809], ["O", "1a", 0.3001, 0.7639, 0.8106], ["O", "1a", 0.3269, 0.7664, 0.2777], ["O", "1a", 0.3559, 0.0809, 0.6008], ["O", "1a", 0.368, 0.1119, 0.081], ["O", "1a", 0.4028, 0.4869, 0.6912], ["O", "1a", 0.4473, 0.3986, 0.1967], ["O", "1a", 0.4503, 0.7127, 0.5272], ["O", "1a", 0.5, 0.9187, 0.2692], ["O", "1a", 0.5226, 0.8022, 0.0416], ["O", "1a", 0.5515, 0.4973, 0.8702], ["O", "1a", 0.6034, 0.7286, 0.7017], ["O", "1a", 0.6026, 0.1357, 0.3267], ["O", "1a", 0.617, 0.3868, 0.3699], ["O", "1a", 0.645, 0.0848, 0.7852], ["O", "1a", 0.7072, 0.4566, 0.6039], ["O", "1a", 0.7083, 0.1699, 0.0355], ["O", "1a", 0.7333, 0.4143, 0.0898], ["O", "1a", 0.7747, 0.9071, 0.5434], ["O", "1a", 0.8214, 0.7774, 0.8004], ["O", "1a", 0.8163, 0.6485, 0.3521], ["O", "1a", 0.8831, 0.6075, 0.0725], ["O", "1a", 0.8833, 0.1587, 0.2132], ["O", "1a", 0.8837, 0.091, 0.5673], ["O", "1a", 0.9467, 0.8123, 0.1445], ["O", "1a", 0.9505, 0.9481, 0.8066], ["O", "1a", 0.9991, 0.4497, 0.78]], "relaxed_in": "r²SCAN", "starting_structure": "a guess, made by putting other elements into another crystal's structure, and relaxing or resizing it with learned potentials"}, "ground_state": {"method": "r²SCAN", "program": "dft", "energy_above_hull_meV_per_atom": 0, "magnetic_order": "antiferromagnetic"}, "notes_on_the_results": {"notes": ["The shifts of the crystal's sites run from the reference to the crystal, and are measured from the mean of the O atoms. The largest shift in any direction is 1.08 Å, of O.", "The path has a hump, 40% of the way from the crystal to the reference. It may be far smaller or absent on a better path, and another route could be easier. Without the hump, the barrier would be the reference's own height.", "The path has a gap at every point that was calculated.", "The remaining notes are on the crystal's structure and ground state.", "The ground state's band edges weren't searched for again with spin–orbit coupling, so its gap with that may be too wide.", "Without a U, the gap in r²SCAN of a compound with moments on an open d shell can be several times too narrow."]}, "run_times": {"this_property": ["r²SCAN relaxation (120 atoms, 12 k-points, spin-polarised, 8 steps): 2.5 min on 16 vCPUs (AMD EPYC).", "r²SCAN single point (120 atoms, 36 k-points, spin-polarised): 3.2 min on 16 vCPUs (AMD EPYC).", "r²SCAN single point with band energies, 2 runs (120 atoms, 36 k-points, spin-polarised): 6.5 min (bands at 53 k-points) and 8.8 min (bands at 66 k-points) on 16 vCPUs (AMD EPYC).", "r²SCAN single point with Berry-phase polarisation, 14 runs (120 atoms, 18 k-points, spin-polarised): 2.0 to 4.8 min each on 16 vCPUs (AMD EPYC), summing to 56 min.", "Together these used 21 vCPU-hours."]}}